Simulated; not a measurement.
{"formula": "AgScPaS4", "space_group": "Imma", "property": "magnetic ground state among collinear orders", "method": {"name": "r²SCAN", "program": "dft", "known_error": "On compounds of Ce, Yb and the actinides in our tests, it told rightly whether a magnet has a net moment or is an antiferromagnet in 29 of 41, and gave moments to 30 of 43 that have no magnetic order. Its competing phases and elements may have used any of our builds. Put on one zero, their energies agreed within 0.13 meV per atom in nine of ten, but about one magnetic run in fifty ended in another state."}, "notes": ["The moments are spins alone, and a site's is that within a sphere whose radius is about 0.4 of its atom's shortest bond.", "The values with spin–orbit coupling rest on a further run, with no atom moved and the spins started along c. All the others leave it out.", "Few compounds of Pa have been made, so a missing competing phase is likelier than usual.", "A partly filled 5f shell has several states in r²SCAN, and a calculation can end in one that is up to 0.1 eV per atom above the lowest, with another gap and another ranking of the magnetic orders.", "The moments on protactinium are the spins alone, without the orbital moment, which opposes the spin and is usually as large or larger. The real moments on protactinium, and their order, may be quite different, or they may vanish.", "r²SCAN puts the filled 5f levels of protactinium too high and the empty ones too low, so the real gap may be much wider than r²SCAN's.", "The ground state's band edges weren't searched for again with spin–orbit coupling, so its gap with that may be too wide. The ground state's two gaps alone don't show whether spin–orbit coupling has inverted the bands.", "With spin–orbit coupling a gap in r²SCAN is usually too narrow, unless the bands are inverted, so it needn't be nearer the real one than the gap without."], "caution": "Some of these results are doubtful; see the notes after them.", "values": {"magnetic_order": "antiferromagnetic", "kind_of_order_is_decided_in_this_method": false, "net_moment_μB_per_formula_unit": 0.0, "site_moments_μB": {"Pa": [0.9, -0.9]}, "with_spin_orbit": {"sizes_of_spin_moments_μB": {"Pa": 0.8}}, "without_it_on_the_same_k_points": {"sizes_of_spin_moments_μB": {"Pa": 0.9}}, "list_of_orders": [{"order": "the ground state's order (spins opposed in all of the Pa–Pa pairs at 4.07 Å and none at 6.65 Å)", "energy_meV_per_magnetic_atom": -0.3}, {"order": "parallel spins", "energy_meV_per_magnetic_atom": 0}, {"order": "spins opposed in all of the Pa–Pa pairs at 4.07 Å and half at 6.65 Å", "energy_meV_per_magnetic_atom": 0.7}, {"order": "spins opposed in half of the Pa–Pa pairs at 4.07 Å and half at 6.65 Å", "energy_meV_per_magnetic_atom": 1.0}]}, "structure": {"cell": {"a": 7.572, "b": 8.148, "c": 10.929}, "sites": [["Ag", "4e", 0, 0.25, 0.6477], ["Sc", "4c", 0.25, 0.25, 0.25], ["Pa", "4a", 0, 0, 0], ["S", "8h", 0, 0.0309, 0.2481], ["S", "8i", 0.2419, 0.25, 0.0115]], "relaxed_in": "r²SCAN", "starting_structure": "a calculated one from the Alexandria database"}, "ground_state": {"method": "r²SCAN", "program": "dft", "energy_above_hull_meV_per_atom": 37}, "notes_on_the_results": {"notes": ["By their coarse meshes of k-points, the list's energies can be several meV off.", "The magnetic order is undecided, since the lowest states are too close to rank with confidence. One of them has a net moment of 1.0 μB per formula unit, and the values are for another. Spins are opposed in all of the Pa–Pa pairs at 4.07 Å. The spins form alternating (010) layers, 4.1 Å apart.", "This is the lowest state found from eight collinear starts. The list's distances and energies, per Pa, are from rougher runs with fewer k-points, on the structure relaxed from parallel spins. With the full k-points, and relaxed only where that promised a gain, this state lies 0.3 meV per Pa below parallel spins. Relaxing this order promised next to no gain, so its structure is the one to which the parallel start relaxed. The list leaves out further states, from +1.1 up."]}}